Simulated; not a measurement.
{"material": "amorphous Zr₆₃B₂₄Al₁₃", "family": "amorphous metals", "design": {"base": "Zr", "second": "Al", "second_percent": 13, "third": "B", "third_percent": 24, "fourth": null, "fourth_percent": 0}, "nominal_atomic_percent": {"Al": 13.0, "B": 24.0, "Zr": 63.0}, "method": "One cell of this glass, which learned potentials quenched from the melt and DFT then relaxed. One cell's values scatter about the glass's. So fast a quench leaves more disorder than a real glass has, and the composition may really crystallise or unmix. VASP then calculated the cells in r²SCAN at one k-point, without spin. A cell counts as relaxed if no force is over 0.15 eV/Å. For the moduli, our DFT code relaxed the atoms of this cell further, to a tolerance of 0.01 eV/Å, in r²SCAN at one k-point, at VASP's volume and with spin treated as in VASP. Atoms moved by up to 0.81 Å, so the moduli are of a slightly different structure from the other values'. Our DFT code then relaxed the atoms again under each of six strains, at ±1%. A cell gives no moduli if an atom then moves by over 0.15 Å. One k-point is coarse for a metal, so a finer mesh could move the moduli either way. The moduli are Voigt's averages, an upper bound. Neighbours are counted within the mean of their solid-angle shells (but within 0.4 Å of the sum of their covalent radii for a pair of B or P with B, Si, P or Ge), and their means are over the atoms. The mean bond length averages each kind of bond's median. The formation energy is from the elements' crystals and molecules, whose runs had their own cutoff and k-meshes, with no correction.", "check_against_measurements": {"summary": "Against measurements on amorphous metals, this method's mean error, and its root-mean-square error in a change, were: density 3% high and 9% (31 cases); Young's modulus 9% low and 17% (58 cases, and 2 with no value). Over amorphous materials of all sorts, they were 1% high and 2% for 50 bond lengths, and 1% high and 13% for 53 coordination numbers. No formation energy or thermal conductivity was compared. Magnetisations were compared almost only for alloys rich in Fe, Co and Ni. The spins start parallel, so a dilute alloy can keep a moment here and really be no ferromagnet, as Co₄₅Y₅₅ did, with 0.12 T. Moduli for which DFT relaxed the atoms under strain, as here, weren't compared with measurements. In those that were, a learned potential proposed how the atoms shift, which relaxes them less fully, and so gives stiffer values. So this record's method is probably further below measured moduli, on average, than that comparison shows.", "properties": {"density": {"bar": "missed, with an error in a change of 9%, against a bar of 5.5% and 80% for predicting no change", "least_change_taken_as_resolved": "10%"}, "Young's modulus": {"bar": "unchecked", "least_change_taken_as_resolved": "22%"}}}, "atoms_in_the_cell": {"Al": 13, "B": 23, "Zr": 61}, "density_g_per_cm3": 5.784, "youngs_modulus_gpa": 107.617, "mean_coordination": 11.526, "mean_bond_length_angstrom": 2.934, "formation_energy_ev_per_atom": -0.253, "bulk_modulus_gpa": 106.899, "shear_modulus_gpa": 40.39, "failures": [], "structure_from_the_learned_potential": {"cubic_cell_side_angstrom": 12.093, "positions_angstrom": {"Al": [[10.286, 3.15, 10.184], [9.408, 6.4, 5.342], [0.658, 9.655, 9.044], [5.377, 10.707, 6.012], [11.074, 5.823, 3.176], [1.443, 0.703, 7.662], [11.986, 1.156, 0.147], [4.094, 6.047, 8.134], [1.428, 5.67, 8.906], [8.825, 4.434, 2.885], [1.42, 3.942, 3.898], [3.843, 3.885, 1.284], [5.089, 5.672, 5.623]], "B": [[9.879, 0.334, 2.444], [10.101, 8.778, 11.548], [6.517, 1.509, 11.865], [11.877, 3.301, 0.781], [5.558, 10.833, 0.953], [1.935, 7.626, 1.973], [3.488, 2.511, 11.346], [6.93, 5.511, 9.407], [3.366, 0.952, 3.934], [0.177, 11.108, 4.842], [11.519, 1.302, 6.882], [1.335, 8.821, 3.157], [11.121, 5.205, 9.68], [5.238, 2.841, 11.824], [5.677, 4.484, 0.354], [9.577, 7.364, 0.142], [2.653, 11.96, 2.946], [8.95, 11.529, 7.871], [6.119, 11.858, 11.562], [2.047, 6.167, 11.331], [4.586, 9.421, 4.189], [1.668, 7.615, 0.244], [0.843, 7.123, 3.263]], "Zr": [[7.508, 12.068, 1.392], [4.029, 6.891, 0.647], [10.192, 0.192, 5.069], [5.994, 5.634, 2.907], [5.163, 1.274, 9.81], [11.18, 2.568, 2.837], [9.283, 1.907, 7.733], [8.205, 0.392, 10.282], [11.593, 8.212, 1.513], [4.278, 4.797, 10.592], [10.665, 3.427, 5.424], [5.915, 8.737, 2.104], [4.451, 10.269, 11.055], [12.067, 3.391, 7.973], [8.925, 6.957, 9.936], [5.336, 11.701, 3.496], [11.377, 0.502, 9.524], [1.043, 3.707, 10.993], [0.241, 11.282, 2.563], [7.359, 3.57, 10.699], [1.873, 1.988, 1.879], [7.648, 9.451, 11.779], [4.345, 0.808, 0.897], [11.497, 10.833, 6.975], [0.769, 10.181, 11.7], [11.503, 8.697, 4.648], [6.559, 10.43, 8.732], [4.347, 3.131, 4.05], [7.208, 6.22, 0.165], [10.273, 5.084, 0.36], [0.379, 5.894, 5.612], [2.238, 0.489, 10.658], [11.918, 7.23, 10.769], [4.104, 1.193, 6.321], [8.9, 10.328, 3.322], [8.231, 1.596, 3.784], [8.752, 7.469, 2.489], [5.782, 7.644, 9.875], [3.319, 10.756, 8.229], [9.332, 2.143, 0.607], [2.492, 10.499, 4.915], [1.788, 7.925, 7.021], [10.122, 11.076, 0.313], [8.634, 9.492, 6.487], [9.855, 9.856, 9.422], [6.637, 8.211, 4.714], [5.877, 3.698, 7.828], [6.574, 2.94, 1.832], [7.082, 0.659, 6.65], [7.359, 3.967, 5.368], [9.148, 4.722, 7.93], [1.234, 5.39, 1.416], [2.886, 2.872, 8.78], [3.061, 9.852, 1.77], [3.212, 7.306, 3.982], [7.179, 6.716, 7.301], [1.137, 1.294, 4.955], [2.776, 8.028, 10.03], [11.002, 7.254, 7.792], [4.544, 8.352, 6.796], [2.638, 4.355, 6.389]]}}, "structure_relaxed_by_dft": {"cubic_cell_side_angstrom": 12.096, "positions_angstrom": {"Al": [[10.254, 3.365, 10.093], [9.376, 6.395, 5.293], [0.715, 10.173, 9.426], [5.514, 10.622, 5.934], [11.138, 5.767, 3.181], [1.431, 0.752, 7.781], [12.031, 1.223, 0.192], [3.974, 6.005, 8.065], [1.363, 5.691, 8.892], [8.813, 4.376, 2.857], [1.194, 3.872, 3.912], [3.852, 3.884, 1.188], [4.982, 5.601, 5.589]], "B": [[9.823, 0.197, 2.486], [9.987, 8.688, 11.5], [6.542, 1.457, 11.823], [12.039, 3.35, 0.934], [5.641, 10.851, 0.984], [1.915, 7.847, 1.78], [3.494, 2.484, 11.309], [6.881, 5.486, 9.445], [3.369, 0.93, 4.322], [0.17, 11.055, 4.912], [11.488, 1.314, 6.948], [1.245, 9.027, 2.867], [11.167, 5.296, 9.558], [5.275, 2.789, 11.761], [5.751, 4.358, 0.293], [9.465, 7.283, 0.118], [2.739, 0.015, 3.102], [9.015, 11.545, 7.922], [6.153, 11.833, 11.632], [2.029, 6.091, 11.266], [4.609, 9.476, 4.167], [1.601, 7.46, 0.129], [0.889, 7.292, 3.179]], "Zr": [[7.65, 12.077, 1.382], [4.025, 7.16, 0.51], [10.241, 0.201, 5.094], [5.837, 5.56, 2.814], [5.199, 1.183, 9.775], [11.034, 2.328, 2.796], [9.205, 2.005, 7.72], [8.18, 0.249, 10.26], [11.43, 8.087, 1.485], [4.328, 4.858, 10.571], [10.718, 3.556, 5.334], [6.021, 8.786, 2.17], [4.478, 10.247, 11.089], [12.045, 3.42, 7.95], [8.947, 6.798, 9.9], [5.329, 11.866, 3.515], [11.267, 0.644, 9.569], [1.09, 3.721, 11.035], [0.294, 11.362, 2.656], [7.407, 3.501, 10.619], [1.928, 1.992, 1.867], [7.674, 9.356, 11.794], [4.365, 0.773, 0.816], [11.532, 10.847, 7.072], [1.209, 9.863, 0.069], [11.438, 8.799, 4.56], [6.514, 10.375, 8.693], [4.148, 3.168, 3.981], [7.23, 6.138, 0.144], [10.343, 5.059, 0.394], [0.637, 6.169, 5.472], [2.21, 0.443, 10.711], [11.892, 7.343, 10.681], [4.163, 1.114, 6.511], [8.774, 10.27, 3.361], [8.152, 1.491, 3.86], [8.739, 7.33, 2.496], [5.755, 7.636, 9.811], [3.358, 10.664, 8.19], [9.384, 2.145, 0.435], [2.495, 10.494, 4.986], [1.477, 8.312, 7.374], [10.303, 11.023, 0.258], [8.555, 9.514, 6.462], [9.845, 9.781, 9.38], [6.526, 8.022, 4.706], [5.869, 3.703, 7.854], [6.56, 2.894, 1.845], [7.123, 0.591, 6.75], [7.343, 3.959, 5.341], [9.182, 4.737, 7.766], [1.39, 5.446, 1.485], [2.901, 2.919, 8.84], [3.353, 10.046, 2.013], [3.25, 7.422, 3.826], [7.124, 6.645, 7.293], [1.112, 1.259, 5.03], [2.748, 8.065, 9.959], [10.961, 7.171, 7.693], [4.424, 8.321, 6.71], [2.587, 4.149, 6.365]]}}, "run_times": ["tight r²SCAN relaxation in our DFT code, 6 runs (97 to 103 atoms): 23 to 91 s each on 16 vCPUs (AMD EPYC).", "r²SCAN relaxations in our DFT code at a strain of each sign, 21 runs (97 to 103 atoms): 38 to 130 s each on 16 vCPUs (AMD EPYC, Intel Xeon)."]}